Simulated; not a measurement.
{"formula": "SrHgSnS4", "space_group": "Ama2", "property": "Bader charges", "method": {"name": "r²SCAN+rVV10, with Bader's analysis of the density", "program": "our DFT code", "known_error": "In our tests on over 100 crystals, our DFT code's and VASP's mean charges of an element differed by 0.01 e in the median, and by about 0.3 e at most, in perchlorates, where our DFT code's match a calculation with all the electrons."}, "notes": ["Sites are numbered by element in the order of the structure's list, and are given only where an element's atoms differ by 0.05 e or more.", "A Bader charge is not an oxidation state: in a salt it's usually smaller, and in an alloy it also counts how the atoms share the space.", "Our own script averages the atoms' charges, and gives any maximum of the density on a bond between two like atoms of a non-metal or metalloid to those atoms.", "The values leave out spin–orbit coupling.", "The remaining notes are on the crystal's structure and ground state.", "The gap in r²SCAN+rVV10 is typically 20 to 30% too narrow, by our tests."], "values": {"mean_charges_e": {"Sr": 1.59, "Hg": 0.6, "Sn": 1.6, "S": -0.95}, "charges_of_unlike_sites_e": {"S1": -0.9, "S2": -1.0, "S3": -0.94}, "mean_basin_volumes_Å3": {"Sr": 19.4, "Hg": 23.7, "Sn": 17.2, "S": 29.7}}, "structure": {"cell": {"a": 10.419, "b": 10.5, "c": 6.607}, "sites": [["Sr", "4a", 0, 0, 0], ["Hg", "4b", 0.25, 0.1732, 0.4568], ["Sn", "4b", 0.25, 0.2868, 0.9883], ["S", "4b", 0.25, 0.0866, 0.7988], ["S", "4b", 0.25, 0.4456, 0.7367], ["S", "8c", 0.0719, 0.2654, 0.2188]], "relaxed_in": "r²SCAN+rVV10", "starting_structure": "a calculated one, made by putting other elements into a structure from the Materials Project or the Crystallography Open Database and relaxing it with the learned potential PET-OMat"}, "ground_state": {"method": "r²SCAN+rVV10", "program": "our DFT code", "energy_above_hull_meV_per_atom": 18, "magnetic_order": "none"}, "run_times": {"this_property": ["Our DFT code, r²SCAN+rVV10 single point with Bader charges (14 atoms, 108 k-points): 78 s on 4 vCPUs (Intel Xeon)."]}}